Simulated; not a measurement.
{"formula": "TiSe2", "space_group": "P-3m1", "property": "the elastic constants, and the bulk, shear and Young's moduli", "method": {"name": "small strains, starting from the crystal as relaxed in PBEsol", "program": "our DFT code", "run_in": "PBEsol", "as_run": ["Our DFT code strained the relaxed crystal, in PBEsol."], "by_quantity": ["bulk modulus: PBEsol, Hill's mean"], "in_general": "The cell is strained slightly along each independent direction, its atoms are relaxed, and the elastic constants are read from the stresses, in the ground state's own method and magnetic order. The moduli are Hill's means for a dense polycrystal at 0 K. They say how a perfect crystal gives at first, and nothing of when it yields or breaks. Our DFT code, VASP or ABINIT gives the forces and stresses, and our own scripts fit the constants to them. Outside our DFT code they also relax the atoms, and they correct VASP's stress for its cutoff."}, "notes": ["Our DFT code strained the relaxed crystal, in PBEsol."], "caution": "Some of these results are doubtful; see the notes after them.", "values": {"bulk_modulus_in_GPa": 36, "shear_modulus_in_GPa": 26, "Young's_modulus_in_GPa": 63}, "structure": {"cell": {"a": 3.471, "c": 5.965}, "sites": [["Ti", "1a", 0, 0, 0], ["Se", "2d", "1/3", "2/3", 0.2596]], "relaxed_in": "PBEsol", "starting_structure": "a measured one from the Crystallography Open Database"}, "notes_on_the_results": {"notes": ["Elastic constants in GPa (atoms relaxed under strains of about 2%, x along a and y in the plane of a and b): C₁₁ = 115, C₁₂ = 25.7, C₁₃ = 14.1, C₃₃ = 36.8, C₄₄ = 16.3, C₁₄ = −4.6.", "A polycrystal, by Hill's mean: bulk modulus 35.9 GPa, shear modulus 25.9 GPa, Young's modulus 62.7 GPa, Poisson's ratio 0.21. The crystal is so anisotropic that the mean is only a rough guide, since Reuss's and Voigt's bounds put the bulk modulus between 30.3 and 41.6 GPa."]}, "run_times": {"this_calculation": ["Our DFT code, PBEsol relaxation in a fixed cell for the elastic constants, 4 runs (3 atoms, 5,733 k-points, 4 steps): 24 to 30 s each on 16 vCPUs (AMD EPYC), summing to 1.8 min."]}}